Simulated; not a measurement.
{"formula": "Ag2BeGeSe4", "space_group": "I-4", "property": "large polarons", "method": {"name": "r²SCAN, by Fröhlich's model and Feynman's solution of it, from the band masses, the Born charges and the vibrations at Γ", "program": "dft", "known_error": "In our tests on six simple semiconductors and halides, the electrons' coupling lay within 20% of the value that follows from measurements in five (listed by Devreese, arXiv:cond-mat/0004497) and was half of it in CuCl (whose measured phonon we took from memory), and holes, edges of d or f bands and compounds of Pb, Bi or Po weren't tested."}, "notes": ["Spin–orbit coupling is left out. Where the edge is made of the p, d or f levels of Se, it can change a mass severalfold, and the other values change with the mass.", "Masses are in electron masses, at the polar phonons' energy from each band edge, and α is the Fröhlich coupling. The model leaves out short-range forces, which can trap a carrier whatever its α.", "Here k is in the reciprocal vectors of the cell that is given.", "The remaining notes are on the crystal's structure and ground state.", "r²SCAN puts Cu's and Ag's filled d levels too high, so such a compound's gap is typically 0.6 to 1.1 eV too narrow, and can close."], "caution": "Some of these results are doubtful; see the notes after them.", "values": {"electron_frohlich_coupling": null, "electron_polaron_binding_meV": null, "electron_polaron_mass_m_e": null, "hole_frohlich_coupling": null, "hole_polaron_binding_meV": null, "hole_polaron_mass_m_e": null, "mean_longitudinal_polar_phonon_meV": null}, "structure": {"cell": {"a": 5.937, "c": 10.444}, "sites": [["Ag", "2a", 0, 0, 0], ["Ag", "2c", 0, 0.5, 0.25], ["Be", "2b", 0, 0, 0.5], ["Ge", "2d", 0, 0.5, 0.75], ["Se", "8g", 0.2022, 0.2414, 0.6183]], "relaxed_in": "r²SCAN", "starting_structure": "a calculated one from the Alexandria database"}, "ground_state": {"method": "r²SCAN", "program": "dft", "energy_above_hull_meV_per_atom": 8, "magnetic_order": "none"}, "notes_on_the_results": {"notes": ["A polar vibration is so soft that the coupling depends on small errors in the forces. The lowest polar one lies at 26 cm⁻¹, and its kinetic energy is 66% Ag and 32% Se. Adding (2.5 meV)² to the square of each vibration's energy changes the coupling by more than our limit of 8%.", "ε∞ is 8.03 and ε₀ is 10.6, and 1/ε∞ − 1/ε₀, as a mean over directions, is 0.0305. The longitudinal polar modes that screen most lie between 12 and 59 meV. One mean stands for them only roughly. Of all this, only ε∞ counts as a value.", "Electrons, at Γ: the conductivity mass is 0.14, and α uses ⟨√m⟩² = 0.14. Summed over the polar modes, α is 0.29, and with a mean phonon of 26 meV the length √(ħ/2mω) is 32.1 Å. The polaron is bound by 7.4 meV, and its mass is 0.15. None of these numbers for the electrons counts as a value, since they rest on that soft vibration.", "Holes, at Γ: the conductivity mass is 0.40, and α uses ⟨√m⟩² = 0.51. Summed over the polar modes, α is 0.55, and with a mean phonon of 25 meV the length √(ħ/2mω) is 17.2 Å. The polaron is bound by 13.9 meV, and its mass is 0.45. With the band's anisotropy, the coupling is taken to add to the polaron's mass as α = 0.74 would in a round band. By direction and band, the masses run from about 0.15 to 1.1 or more, so one mass stands for them only roughly. Another valley at a point near k = (0.59, 0.02, 0), 0.12 eV further from the gap, is left out. None of these numbers for the holes counts as a value, since they rest on that soft vibration.", "With so narrow a calculated gap, ε∞ and a light band's mass can be far off, and the polarons' values with them."]}, "run_times": {"this_property": ["r²SCAN DFPT Γ-point phonons, permittivity and Born charges with their ground state (8 atoms, 128 k-points, 432-point k-mesh for the density and further k-points of its own for the field's response): 1.7 min on 16 vCPUs (Intel Xeon).", "r²SCAN single point with band energies, 4 runs (8 atoms, 4×4×4 k-mesh): from 9 s (bands at 10 k-points) to 17 s (bands at 49 k-points) on 4 vCPUs (AMD EPYC), summing to 44 s.", "Together these used 30 vCPU-minutes."]}}